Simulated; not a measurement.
{"series": "Wet etching of Ga(OH)₂(H₂O)–AsH₂, with 6 further water molecules", "what_changes": "the etchant", "about": "These values are gathered from the members' own records, and the series may have further members that aren't given here. A pair of members is compared in the methods that have both. The methods disagree on it if two put it in opposite orders, each by more than any stated margin, and it's otherwise too close to tell if one is within that margin. Signs are counted likewise. A percentage is null where the mean size is within the margin. Agreement between methods doesn't show that they're right.", "quantities": [{"quantity": "the free-energy barrier at 25 °C, in kJ/mol, as the largest rise from the separate reactants, their complex or an intermediate", "methods_and_checks": ["Each cluster is a free molecule, whose name gives the bond that breaks after a dash, or as atoms 1 and 2 of its SMILES, and one step's rate isn't a film's etch rate. The functionals' values are def2-TZVPD single points by PySCF 2.15.1, in SMD water unless another continuum is named, on B3LYP-D4's structures, which a learned potential proposed, and with B3LYP-D4's vibrations. Any CCSD(T) is Psi4 1.11's DLPNO, with MP2's correction to the basis limit and ωB97M-V's solvation. The separate reactants are the cluster alone, and the etchant with its waters, each at 1 mol/L but for water, which is pure. Every method's barrier is along the path whose top is the lowest found by ωB97M-V, though it may start from a minimum beside that path, and every method's highest free energy is on that same path, which needn't be the lowest by the other methods. These calculations missed their check against measurements. ωB97M-V's barriers are 13 kJ/mol (17%) off on average for molecules in water, and order 49 of 53 clearly different pairs rightly, but its differences are about as far off as the measured ones are large. Against films' etch rates it's 27 kJ/mol (30%) off for Si, Ge and their compounds, and 44 (54%) too low for metals' oxides. It orders only 24 of 35 clear pairs of films rightly, and wrongly makes nitride faster than silica in dilute HF, and Ge slower than Si in H₂O₂.", "A metal starts with at most four neighbours here, fewer than it has in many solids, and so may react far more easily than its film. Its levels include its uptake of water, which is taken to be fast, so they aren't like for like with a nonmetal's. It can take up only the case's own few waters, which it shares with any second metal, so it may still have too few.", {"for": ["OH⁻", "H₃O⁺ (hydrolysis)"], "about": "Water's own path also runs in such a bath, so a barrier above water's doesn't mean that this etchant slows the step."}, {"for": ["H₂O₂, as an oxidant"], "about": "In our oxidations by peroxides, ωB97M-V is on average 14 kJ/mol (about 12% of the barrier) above CCSD(T) at 100 highest saddles whose O–O is over 1.7 Å, by up to 49, but on average level with it at 292 shorter ones. So a barrier with a long O–O is probably too high, and its choice between two mechanisms with unlike O–O lengths is unreliable."}, {"for": ["H₂O₂, as an oxidant"], "about": "The products' complex is the lowest oxidised form that was found, which may lie further steps beyond the last saddle."}], "members": [{"member": "water", "note": "Hydrolysis.", "ωB97M-V": 78.7, "PBE0-D3(BJ)": 69.6, "r²SCAN-D4": 67.7, "LC-ωPBE-D3(BJ)": 60.4, "ωB97M-V in C-PCM": 95.2}, {"member": "OH⁻", "note": "Hydrolysis. Its record lists a doubt.", "ωB97M-V": 76.9, "PBE0-D3(BJ)": 74.9, "r²SCAN-D4": 73.4, "LC-ωPBE-D3(BJ)": 74.9, "ωB97M-V in C-PCM": 78.3}, {"member": "H₃O⁺ (hydrolysis)", "note": "Hydrolysis.", "ωB97M-V": 81.1, "PBE0-D3(BJ)": 70.4, "r²SCAN-D4": 65.3, "LC-ωPBE-D3(BJ)": 67.3, "ωB97M-V in C-PCM": 100.3}, {"member": "HF", "note": "Binding first.", "ωB97M-V": 74.5, "PBE0-D3(BJ)": 68.3, "r²SCAN-D4": 65.8, "LC-ωPBE-D3(BJ)": 58.3, "ωB97M-V in C-PCM": 92.9}, {"member": "H₃PO₄", "note": "Binding first. Its record lists a doubt.", "ωB97M-V": 81.2, "PBE0-D3(BJ)": 73.5, "r²SCAN-D4": 67.1, "LC-ωPBE-D3(BJ)": 68.2, "ωB97M-V in C-PCM": 94.3}, {"member": "H₂O₂, as an oxidant", "note": "Oxidation in several steps. Its record lists a doubt.", "ωB97M-V": 116.8, "PBE0-D3(BJ)": 99.1, "r²SCAN-D4": 54.7, "LC-ωPBE-D3(BJ)": 141.4, "ωB97M-V in C-PCM": 115.8}], "agreement": {"margin": 4.0, "all methods": {"on_each_member's_sign": {"agree": 6, "disagree": 0}, "on_each_pair's_order": {"agree": 0, "disagree": 9, "too_close_to_tell": 6}}, "PBE0-D3(BJ) against ωB97M-V": {"on_each_member's_sign": {"agree": 6, "disagree": 0}, "on_each_pair's_order": {"agree": 6, "disagree": 1, "too_close_to_tell": 8}, "mean_difference": -8.9, "mean_absolute_difference_as_percent_of_the_mean_size": 10.5, "mean_absolute_difference_in_changes_between_members_as_percent_of_their_mean_size": 41.2}, "r²SCAN-D4 against ωB97M-V": {"on_each_member's_sign": {"agree": 6, "disagree": 0}, "on_each_pair's_order": {"agree": 0, "disagree": 7, "too_close_to_tell": 8}, "mean_difference": -19.2, "mean_absolute_difference_as_percent_of_the_mean_size": 22.6, "mean_absolute_difference_in_changes_between_members_as_percent_of_their_mean_size": 139.9}, "LC-ωPBE-D3(BJ) against ωB97M-V": {"on_each_member's_sign": {"agree": 6, "disagree": 0}, "on_each_pair's_order": {"agree": 7, "disagree": 2, "too_close_to_tell": 6}, "mean_difference": -6.45, "mean_absolute_difference_as_percent_of_the_mean_size": 17.3, "mean_absolute_difference_in_changes_between_members_as_percent_of_their_mean_size": 113.7}, "ωB97M-V in C-PCM against ωB97M-V": {"on_each_member's_sign": {"agree": 6, "disagree": 0}, "on_each_pair's_order": {"agree": 8, "disagree": 0, "too_close_to_tell": 7}, "mean_difference": 11.3, "mean_absolute_difference_as_percent_of_the_mean_size": 13.7, "mean_absolute_difference_in_changes_between_members_as_percent_of_their_mean_size": 68.5}}}, {"quantity": "the path's highest free energy above the separate reactants at 25 °C, in kJ/mol", "methods_and_checks": ["Each cluster is a free molecule, whose name gives the bond that breaks after a dash, or as atoms 1 and 2 of its SMILES, and one step's rate isn't a film's etch rate. The functionals' values are def2-TZVPD single points by PySCF 2.15.1, in SMD water unless another continuum is named, on B3LYP-D4's structures, which a learned potential proposed, and with B3LYP-D4's vibrations. Any CCSD(T) is Psi4 1.11's DLPNO, with MP2's correction to the basis limit and ωB97M-V's solvation. The separate reactants are the cluster alone, and the etchant with its waters, each at 1 mol/L but for water, which is pure. Every method's barrier is along the path whose top is the lowest found by ωB97M-V, though it may start from a minimum beside that path, and every method's highest free energy is on that same path, which needn't be the lowest by the other methods. These calculations missed their check against measurements. ωB97M-V's barriers are 13 kJ/mol (17%) off on average for molecules in water, and order 49 of 53 clearly different pairs rightly, but its differences are about as far off as the measured ones are large. Against films' etch rates it's 27 kJ/mol (30%) off for Si, Ge and their compounds, and 44 (54%) too low for metals' oxides. It orders only 24 of 35 clear pairs of films rightly, and wrongly makes nitride faster than silica in dilute HF, and Ge slower than Si in H₂O₂.", "A metal starts with at most four neighbours here, fewer than it has in many solids, and so may react far more easily than its film. Its levels include its uptake of water, which is taken to be fast, so they aren't like for like with a nonmetal's. It can take up only the case's own few waters, which it shares with any second metal, so it may still have too few.", {"for": ["OH⁻", "H₃O⁺ (hydrolysis)"], "about": "Water's own path also runs in such a bath, so a barrier above water's doesn't mean that this etchant slows the step."}, {"for": ["H₂O₂, as an oxidant"], "about": "In our oxidations by peroxides, ωB97M-V is on average 14 kJ/mol (about 12% of the barrier) above CCSD(T) at 100 highest saddles whose O–O is over 1.7 Å, by up to 49, but on average level with it at 292 shorter ones. So a barrier with a long O–O is probably too high, and its choice between two mechanisms with unlike O–O lengths is unreliable."}, {"for": ["H₂O₂, as an oxidant"], "about": "The products' complex is the lowest oxidised form that was found, which may lie further steps beyond the last saddle."}], "members": [{"member": "water", "ωB97M-V": 72.3, "PBE0-D3(BJ)": 50.8, "r²SCAN-D4": 46.3, "LC-ωPBE-D3(BJ)": 53.2, "ωB97M-V in C-PCM": 74.5}, {"member": "OH⁻", "ωB97M-V": 29.1, "PBE0-D3(BJ)": 22.1, "r²SCAN-D4": 17.1, "LC-ωPBE-D3(BJ)": 31.1, "ωB97M-V in C-PCM": 9.6}, {"member": "H₃O⁺ (hydrolysis)", "ωB97M-V": 57.2, "PBE0-D3(BJ)": 37.3, "r²SCAN-D4": 32.9, "LC-ωPBE-D3(BJ)": 46.5, "ωB97M-V in C-PCM": 62.4}, {"member": "HF", "ωB97M-V": 45.7, "PBE0-D3(BJ)": 34.8, "r²SCAN-D4": 29.3, "LC-ωPBE-D3(BJ)": 34.1, "ωB97M-V in C-PCM": 55.6}, {"member": "H₃PO₄", "ωB97M-V": 45.4, "PBE0-D3(BJ)": 29.6, "r²SCAN-D4": 23.4, "LC-ωPBE-D3(BJ)": 30.7, "ωB97M-V in C-PCM": 56.9}, {"member": "H₂O₂, as an oxidant", "ωB97M-V": 108.1, "PBE0-D3(BJ)": 80.4, "r²SCAN-D4": 33.3, "LC-ωPBE-D3(BJ)": 130.2, "ωB97M-V in C-PCM": 99.6}], "agreement": {"margin": 4.0, "all methods": {"on_each_member's_sign": {"agree": 6, "disagree": 0}, "on_each_pair's_order": {"agree": 8, "disagree": 1, "too_close_to_tell": 6}}, "PBE0-D3(BJ) against ωB97M-V": {"on_each_member's_sign": {"agree": 6, "disagree": 0}, "on_each_pair's_order": {"agree": 13, "disagree": 0, "too_close_to_tell": 2}, "mean_difference": -17.1, "mean_absolute_difference_as_percent_of_the_mean_size": 28.7, "mean_absolute_difference_in_changes_between_members_as_percent_of_their_mean_size": 28.6}, "r²SCAN-D4 against ωB97M-V": {"on_each_member's_sign": {"agree": 6, "disagree": 0}, "on_each_pair's_order": {"agree": 10, "disagree": 1, "too_close_to_tell": 4}, "mean_difference": -29.2, "mean_absolute_difference_as_percent_of_the_mean_size": 49.0, "mean_absolute_difference_in_changes_between_members_as_percent_of_their_mean_size": 70.8}, "LC-ωPBE-D3(BJ) against ωB97M-V": {"on_each_member's_sign": {"agree": 6, "disagree": 0}, "on_each_pair's_order": {"agree": 12, "disagree": 0, "too_close_to_tell": 3}, "mean_difference": -5.33, "mean_absolute_difference_as_percent_of_the_mean_size": 22.4, "mean_absolute_difference_in_changes_between_members_as_percent_of_their_mean_size": 52.8}, "ωB97M-V in C-PCM against ωB97M-V": {"on_each_member's_sign": {"agree": 6, "disagree": 0}, "on_each_pair's_order": {"agree": 14, "disagree": 0, "too_close_to_tell": 1}, "mean_difference": 0.133, "mean_absolute_difference_as_percent_of_the_mean_size": 15.9, "mean_absolute_difference_in_changes_between_members_as_percent_of_their_mean_size": 43.8}}}, {"quantity": "the free energy of the whole reaction with the neutral reagent, between separate molecules with no explicit water at 25 °C, in kJ/mol", "methods_and_checks": ["Each cluster is a free molecule, whose name gives the bond that breaks after a dash, or as atoms 1 and 2 of its SMILES, and one step's rate isn't a film's etch rate. The functionals' values are def2-TZVPD single points by PySCF 2.15.1, in SMD water unless another continuum is named, on B3LYP-D4's structures, which a learned potential proposed, and with B3LYP-D4's vibrations. Any CCSD(T) is Psi4 1.11's DLPNO, with MP2's correction to the basis limit and ωB97M-V's solvation. The separate reactants are the cluster alone, and the etchant with its waters, each at 1 mol/L but for water, which is pure.", "Against eight measured equilibria, ωB97M-V's net reactions are 28 kJ/mol (109%) too favourable for the four in which HF replaces a borate's OH, and 6 (47%) off on average for the rest.", {"for": ["HF"], "about": "Against the NBS tables (Wagman et al., J. Phys. Chem. Ref. Data 11, Suppl. 2, 1982), ωB97M-V in SMD hydrates a lone HF 14 kJ/mol (43%) too weakly, and a water 4 kJ/mol (16%) too strongly, which by itself makes the side with HF too high."}], "members": [{"member": "water", "ωB97M-V": -3.9, "PBE0-D3(BJ)": 5.7, "r²SCAN-D4": -3.4, "LC-ωPBE-D3(BJ)": -3.9, "CCSD(T)": -2.5, "ωB97M-V in C-PCM": -4.3}, {"member": "HF", "ωB97M-V": -44.9, "PBE0-D3(BJ)": -34.4, "r²SCAN-D4": -46.0, "LC-ωPBE-D3(BJ)": -45.8, "CCSD(T)": -40.4, "ωB97M-V in C-PCM": -43.2}, {"member": "H₃PO₄", "ωB97M-V": -39.3, "PBE0-D3(BJ)": -33.2, "r²SCAN-D4": -40.7, "LC-ωPBE-D3(BJ)": -42.1, "CCSD(T)": -36.9, "ωB97M-V in C-PCM": -44.6}, {"member": "H₂O₂, as an oxidant", "note": "The form of [OH][Ga]([OH])(<-[OH2])[O][AsH2] that is used has OH(As)(Ga) and OH(Ga) in place of the named form's O(As)(Ga) and OH₂(Ga), since none was found that is clearly lower by ωB97M-V.", "ωB97M-V": -310.3, "PBE0-D3(BJ)": -292.1, "r²SCAN-D4": -298.9, "LC-ωPBE-D3(BJ)": -309.0, "CCSD(T)": -316.4, "ωB97M-V in C-PCM": -293.4}], "agreement": {"margin": 4.0, "all methods": {"on_each_member's_sign": {"agree": 3, "disagree": 1}, "on_each_pair's_order": {"agree": 5, "disagree": 0, "too_close_to_tell": 1}}, "PBE0-D3(BJ) against ωB97M-V": {"on_each_member's_sign": {"agree": 3, "disagree": 0, "too_close_to_tell": 1}, "on_each_pair's_order": {"agree": 5, "disagree": 0, "too_close_to_tell": 1}, "mean_difference": 11.1, "mean_absolute_difference_as_percent_of_the_mean_size": 11.1, "mean_absolute_difference_in_changes_between_members_as_percent_of_their_mean_size": 4.0}, "r²SCAN-D4 against ωB97M-V": {"on_each_member's_sign": {"agree": 3, "disagree": 0, "too_close_to_tell": 1}, "on_each_pair's_order": {"agree": 6, "disagree": 0}, "mean_difference": 2.35, "mean_absolute_difference_as_percent_of_the_mean_size": 3.6, "mean_absolute_difference_in_changes_between_members_as_percent_of_their_mean_size": 4.3}, "LC-ωPBE-D3(BJ) against ωB97M-V": {"on_each_member's_sign": {"agree": 3, "disagree": 0, "too_close_to_tell": 1}, "on_each_pair's_order": {"agree": 5, "disagree": 0, "too_close_to_tell": 1}, "mean_difference": -0.6, "mean_absolute_difference_as_percent_of_the_mean_size": 1.3, "mean_absolute_difference_in_changes_between_members_as_percent_of_their_mean_size": 1.4}, "CCSD(T) against ωB97M-V": {"on_each_member's_sign": {"agree": 3, "disagree": 0, "too_close_to_tell": 1}, "on_each_pair's_order": {"agree": 5, "disagree": 0, "too_close_to_tell": 1}, "mean_difference": 0.55, "mean_absolute_difference_as_percent_of_the_mean_size": 3.6, "mean_absolute_difference_in_changes_between_members_as_percent_of_their_mean_size": 3.5}, "ωB97M-V in C-PCM against ωB97M-V": {"on_each_member's_sign": {"agree": 3, "disagree": 0, "too_close_to_tell": 1}, "on_each_pair's_order": {"agree": 5, "disagree": 0, "too_close_to_tell": 1}, "mean_difference": 3.23, "mean_absolute_difference_as_percent_of_the_mean_size": 6.1, "mean_absolute_difference_in_changes_between_members_as_percent_of_their_mean_size": 7.4}}}]}